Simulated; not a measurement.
{"molecule": "CaBr2", "what": "The cross section and rate for the ionisation of calcium dibromide by electrons, with its polarisability, in the gas", "formula": "Br2Ca", "about": "Each species is calculated as one molecule in vacuum, in its lowest form found. Molecules are chosen to fill series, and some have never been made.", "series": ["The ions of MBr2, in the gas", "The ions of CaX2, in the gas"], "method": {"structure": "The lowest form found of the neutral, a singlet, from starts that the learned potential OrbMol-v2 proposed. It was relaxed in ωB97X-D3(BJ), in PySCF.", "cross_section": "The binary-encounter-Bethe (BEB) model of Kim and Rudd (Phys. Rev. A 50, 3954), a formula with no fitted constant, on the binding and kinetic energies of Hartree–Fock orbitals from PySCF 2.15.1. Those are in def2-TZVP. The level with the largest share (94%) of the orbital that ωB97X-D3(BJ)'s ion lacks is moved to ωB97M-V's vertical ionisation energy, as is any that lies above that, and the others keep Hartree–Fock's energies, which are often too deep. The rates depend strongly on those levels, so they're rougher than the peak. It's the total over all the ions that a collision gives, but leaves out excitation followed by autoionisation. Orbitals of like energies are listed together. Atoms beyond Ne have that basis uncontracted, and SBKJC core potentials, after Huo and Kim (Chem. Phys. Lett. 319, 576). Ionisation from those cores is left out.", "on_G₀W₀'s_levels": "The same sum, on ωB97X-D3(BJ)'s orbitals in that basis, with their binding energies from PySCF's G₀W₀ (density-fitted, by analytic continuation), and with no level moved. Each estimates a band of the photoelectron spectrum, without spin–orbit coupling, though beyond about 20 eV a real band often breaks up into satellites. Levels that DFT puts deeper than 40 eV only keep DFT's energies, and are marked so. A level's make-up is Löwdin's, in the free atoms' orbitals.", "dipole_and_polarisability": "ωB97M-V without its VV10 term, in PySCF, with all electrons in x2c-TZVPPall and diffuse functions. The polarisability is the electronic part alone, from the dipole in small static fields."}, "checks_against_measurements": ["On 13 measured peak cross sections of main-group molecules (etchants, CO2 and halides of Si, Ga, Ge and Sn), BEB on Hartree–Fock's levels is off by a mean of 1.54 Å² (20.6%), and it misses the limits that were set beforehand (20% in values, 50% in their differences, and 85% of those with the right sign). Its mean signed error is -9.8%, and its largest is 3.71 Å². Its differences between related molecules are 38% off, and 10 of the 11 that are clearly not zero have the right sign. On those 13, BEB on G₀W₀'s levels is off by 22.7%, and misses the limits too. On 7 more (alcohols, oxides of nitrogen and C2H2), which are too few to judge, the two are off by 12.5% and 20.6%, or 16.1% and 19.5% with a rough value for SiMe4.", "The rates, and the cross sections away from the peak, aren't checked.", "On 240 measured photoelectron bands up to 20 eV, of 50 small closed-shell molecules with no metal (matched in order), G₀W₀ is off by a mean of 0.24 eV (1.6%) and at most 1.0 eV, which passes the limit of 3% that was set beforehand. On 58 measured first bands of closed shells, many with heavy atoms, G₀W₀ is off by a mean of 0.15 eV (1.3%) and at most 0.5 eV, which passes the limit of 3% that was set beforehand. Radicals' aren't checked.", "On 16 measured polarisabilities (of hydrides, halides, three metallocenes and OsO4), ωB97M-V is off by a mean of 0.31 Å³ (3.6%), which passes the limit of 6% that was set beforehand, as do its trends. It had no case like this one, so this counts as unchecked."], "vertical_ionisation_energy_eV": {"ωB97M-V": 10.12, "PBE0-D3(BJ)": 9.59, "r²SCAN-D4": 9.39, "B2GP-PLYP-D3(BJ)": 9.92, "CCSD(T)": 10.24}, "Hartree–Fock_orbitals_[binding_eV,kinetic_eV,electrons]": [[10.6, 16.4, 4, "moved to the ionisation energy"], [10.8, 16.7, 4], [11.0, 17.4, 2], [12.0, 17.4, 2], [26.6, 13.1, 4]], "BEB_cross_section_Å²": {"12 eV": 1.2, "15 eV": 3.86, "20 eV": 7.12, "30 eV": 10.4, "50 eV": 12.2, "70 eV": 11.9, "100 eV": 10.9, "200 eV": 7.85, "500 eV": 4.29, "1000 eV": 2.52}, "its_peak": {"eV": 54, "Å²": 12.2}, "BEB_rate_coefficient_for_Maxwellian_electrons_m³_per_s": {"kT = 2 eV": {"value": 6e-16, "with_the_methods'_highest_and_lowest_ionisation_energies": [5.7e-16, 7.8e-16]}, "kT = 3 eV": {"value": 4.5e-15, "with_the_methods'_highest_and_lowest_ionisation_energies": [4.4e-15, 5.5e-15]}, "kT = 5 eV": {"value": 2.6e-14, "with_the_methods'_highest_and_lowest_ionisation_energies": [2.5e-14, 2.9e-14]}, "kT = 10 eV": {"value": 1.1e-13, "with_the_methods'_highest_and_lowest_ionisation_energies": [1.1e-13, 1.2e-13]}}, "on_G₀W₀'s_levels": {"G₀W₀_levels_[binding_eV,kinetic_eV,electrons,make-up]": [[10.4, 16.8, 8, "98% Br 4p"], [10.7, 17.5, 2, "99% Br 4p"], [11.5, 17.7, 2, "91% Br 4p"], [22.6, 13.3, 4, "97% Br 4s"]], "BEB_cross_section_Å²": {"12 eV": 1.37, "15 eV": 4.11, "20 eV": 7.42, "30 eV": 11.0, "50 eV": 12.8, "70 eV": 12.5, "100 eV": 11.4, "200 eV": 8.18, "500 eV": 4.45, "1000 eV": 2.62}, "its_peak": {"eV": 54, "Å²": 12.8}, "BEB_rate_coefficient_for_Maxwellian_electrons_m³_per_s": {"kT = 2 eV": 6.4e-16, "kT = 3 eV": 4.8e-15, "kT = 5 eV": 2.7e-14, "kT = 10 eV": 1.2e-13}, "agreement": "Its first level, at 10.32 eV, is within 1% of ωB97M-V's vertical ionisation energy without its spin–orbit shift. Its peak is 5% above that on Hartree–Fock's levels, and its rate at kT = 3 eV is 6% above theirs."}, "in_ωB97M-V": {"dipole_moment_D": 0.0, "mean_polarisability_Å³": 11.1}, "atoms_in_ωB97X-D3(BJ)_Å": "Ca 0.000 0.000 0.000; Br 2.429 -0.221 0.893; Br -2.430 0.221 -0.893", "run_times": ["ωB97X-D3(BJ) relaxations of a neutral species, with its vibrations, and its single points in four functionals and with spin–orbit coupling, and its ions at that structure, its Hartree–Fock orbitals and its dipole in small fields, in PySCF (3 atoms): 205 s on 4 vCPUs (AMD EPYC).", "ωB97X-D3(BJ) single points of a neutral and its cation, with the neutral's Hartree–Fock orbitals and G0W0 levels, in PySCF (3 atoms): 32 s on 4 vCPUs (AMD EPYC)."]}